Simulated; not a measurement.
{"formula": "Pb2VF8", "space_group": "C2/m", "property": "refractive index and optical absorption", "method": {"name": "r²SCAN+U by independent particles, moved to HSE06's gap, without excitons, local fields, phonons or spin–orbit coupling", "program": "dft", "known_error": "We have no test on magnets, and in our tests on 54 other crystals with direct gaps over 1.2 eV, it missed the refractive index measured below the gap by 3% on average."}, "notes": ["The onsets share the error of HSE06's gap. In our tests on 44 magnetic insulators of 3d metals, HSE06 missed the measured gap, mostly an edge of absorption, by 0.7 eV on average, and was usually too wide.", "The remaining notes are on the crystal's structure and ground state.", "In our tests on five chlorides and bromides, the gap in r²SCAN with a U was up to 1.5 eV too narrow. We have tested no fluoride, whose gap may be several eV too narrow.", "r²SCAN+U can choose the wrong magnetic order, or give one to a crystal that really has none.", "A U can give moments to a compound with one d electron that really has none, as it does the metal SrVO₃, and VO₂, whose ions really pair."], "caution": "Some of these results are doubtful; see the notes after them.", "structure": {"cell": {"a": 10.349, "b": 7.516, "c": 4.749, "beta": 109.66}, "sites": [["Pb", "4i", 0.3421, 0, 0.6465], ["V", "2a", 0, 0, 0], ["F", "4i", 0.1094, 0, 0.7814], ["F", "4i", 0.4168, 0, 0.1912], ["F", "8j", 0.1141, 0.176, 0.2477]], "relaxed_in": "r²SCAN+U (U = 1 eV on V)", "starting_structure": "a calculated one from the Alexandria database"}, "values": {"refractive_index_at_long_wavelengths": 1.7, "electronic_permittivity": 2.88, "refractive_index_at_589_nm": 1.72, "refractive_index_at_589_nm_by_polarisation": {"along b": 1.69, "at 53° from c": 1.71, "at 33° from a": 1.77}, "birefringence_at_long_wavelengths": 0.07, "birefringence_at_589_nm": 0.077, "abbe_number": 38, "onset_of_direct_absorption_at_1_per_μm_eV": 4.23, "onset_above_band_gap_eV": 0.98, "onset_of_direct_absorption_at_10_per_μm_eV": 6.14, "direct_absorption_at_589_nm_per_μm": 0, "efficiency_of_an_ideal_solar_cell_0.5_μm_thick_by_direct_absorption_percent": 0.3}, "ground_state": {"method": "r²SCAN+U", "program": "dft", "energy_above_hull_meV_per_atom": 0, "magnetic_order": "antiferromagnetic", "kind_of_order_is_decided_in_this_method": false}, "notes_on_the_results": {"notes": ["Every transition is moved up by 1.66 eV, which makes the least direct gap 3.27 eV, as in HSE06. That is also its band gap, to within 0.02 eV.", "The transition across r²SCAN+U's least direct gap is forbidden or nearly so: its Kane energy 2|p|²/m is under 0.01 eV. No transition at that point up to 3.0 eV higher has a mean Kane energy of 1 eV.", "Direct absorption that is under 1 per μm, but can still matter in a thick piece, begins at the least direct gap of 3.27 eV.", "Some polarisation reaches 1 per μm at 3.35 eV, but from 3.45 to 4.19 eV none does, and only at 5.26 eV do they all. The first polarisation lies at 26° from c and the last along b, 90° apart. In between, the strongest absorption falls back to 0.00 per μm, at 3.66 eV.", "Up to 10 eV, the mean ε₂, smoothed by 0.1 eV, has a peak of 2.6 at 7.7 eV.", "The shift exceeds the gap that it corrects, so the strength of the absorption near the edge is uncertain. Where that absorption is strong, the index is uncertain too, even at long wavelengths. In a magnet one shift for all transitions is crude, and those within an ion's own shell, which colour many such crystals, are missing. If p, d or f levels of Pb form a band edge, spin–orbit coupling mixes them, which can brighten a weak or forbidden transition, though not one that parity forbids, and can shrink the spread between polarisations.", "A weaker band lies below the main absorption, and the onset at 1 per μm may be either's.", "The remaining notes are on the crystal's structure and ground state.", "The magnetic order is undecided, since the lowest states are too close to rank with confidence.", "The gap depends on the order: in r²SCAN+U and on the same k-points, another state, with a net moment of 1.0 μB per formula unit, has a gap that is 0.16 eV narrower."]}, "run_times": {"this_property": ["HSE06 single point with band energies (22 atoms, 24 k-points, bands at 5 k-points, spin-polarised): 28 s on 16 vCPUs (AMD EPYC).", "r²SCAN+U single point with independent-particle optics (22 atoms, 112 k-points, 56-point k-mesh for the optics, 179 bands, k·p interpolation between the k-points, spin-polarised): 2.5 min on 16 vCPUs (Intel Xeon).", "r²SCAN+U single point with independent-particle optics (22 atoms, 112 k-points, 1 k-point for the optics, 43 empty bands, spin-polarised): 45 s on 16 vCPUs (Intel Xeon).", "Together these used 59 vCPU-minutes."]}}